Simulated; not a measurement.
{"formula": "YPd3Au4", "space_group": "Immm", "property": "relaxed structure and formation energy", "method": {"name": "r²SCAN", "program": "dft", "known_error": "On alloys and other crystals with few anions or none in our tests, it missed measured formation enthalpies by 0.05 eV per atom and volumes by 1.5% on average. Its competing phases and elements may have used any of our builds. Put on one zero, their energies agreed within 0.13 meV per atom in nine of ten, but about one magnetic run in fifty ended in another state."}, "notes": ["A learned potential took the relaxation's first steps, and DFT finished it. No distortion of lower symmetry was looked for, except any that an order of spins or orbitals brings, so the crystal may be unstable against one.", "The values with spin–orbit coupling rest on a further run, with no atom moved. All the others leave it out.", "The hull is built from a list of measured and predicted phases of these elements, in the same method. Most of those were relaxed by a learned potential and then loosely by DFT, which in a few left the potential's cell as it was.", "In our tests the cohesive energies of 22 transition metals missed by 0.4 eV per atom on average, and a compound carries its elements' errors in proportion.", "The states at the Fermi level are averaged over about 0.1 eV.", "A label such as Pd1 counts that element's sites, in the structure's order.", "The formation energy is relative to hcp Y (ferromagnetic in r²SCAN, unlike the real metal; the moments lower that metal by about 40 meV per Y atom), fcc Pd (ferromagnetic in r²SCAN, unlike the real metal; the moments lower that metal by about 10 meV per Pd atom) and fcc Au.", "Our list of phases has no other structure of this formula, so none was compared."], "values": {"formation_energy_eV_per_atom": -0.487, "energy_above_hull_meV_per_atom": 18, "cohesive_energy_eV_per_atom": 4.25, "band_gap_eV": 0.0, "states_at_fermi_level_per_eV_per_atom": 0.35, "unenhanced_sommerfeld_coefficient_mJ_per_K2_per_mol_of_atoms": 0.82, "density_g_per_cm3": 14.27, "volume_Å3_per_atom": 17.4, "magnetic_order": "none", "formation_energy_with_spin_orbit_eV_per_atom": -0.488, "band_gap_with_spin_orbit_eV": 0.0, "states_at_fermi_level_with_spin_orbit_per_eV_per_atom": 0.37, "dimensions_of_bonding": 3, "is_polar": false, "nearest_neighbours_Å": {"Au–Au": 2.85, "Pd–Au": 2.88, "Y–Pd": 2.88}, "neighbours": {"Y": "8 Pd (4 at 2.88 and 4 at 2.91 Å) and 4 Au at 2.96 Å [cuboctahedron]", "Pd1": "4 Y at 2.88 Å, 4 Au at 2.91 Å and 4 Pd at 2.96 Å [cuboctahedron]", "Pd2": "8 Au (4 at 2.88, 2 at 2.89 and 2 at 2.93 Å), 2 Y at 2.91 Å and 2 Pd at 2.96 Å [cuboctahedron]", "Au1": "8 Au (2 at 2.85, 4 at 2.88 and 2 at 2.98 Å) and 4 Pd (2 at 2.89 and 2 at 2.93 Å) [cuboctahedron]", "Au2": "4 Au (2 at 2.85 and 2 at 2.98 Å), 6 Pd (4 at 2.88 and 2 at 2.91 Å) and 2 Y at 2.96 Å [cuboctahedron]"}, "lowest_mixture_of_other_formulas": [{"formula": "YPd2Au3", "space_group": "Imm2", "share_of_atoms": 0.606, "formation_energy_eV_per_atom": -0.63, "structure_is_by_analogy": true}, {"formula": "YPd6Au5", "space_group": "Cmmm", "share_of_atoms": 0.288, "formation_energy_eV_per_atom": -0.391, "structure_is_from": "OQMD"}, {"formula": "Pd3Au8", "space_group": "C2/m", "share_of_atoms": 0.106, "formation_energy_eV_per_atom": -0.099, "structure_is_from": "Alexandria"}], "energy_above_that_mixture_meV_per_atom": 18}, "structure": {"cell": {"a": 4.001, "b": 4.147, "c": 16.78}, "sites": [["Y", "2a", 0, 0, 0], ["Pd", "2c", 0.5, 0.5, 0], ["Pd", "4j", 0.5, 0, 0.1261], ["Au", "4i", 0, 0, 0.2536], ["Au", "4j", 0.5, 0, 0.3743]], "relaxed_in": "r²SCAN", "before_relaxation": {"source": "a calculated one from the Alexandria database", "space_group": "Immm", "cell": {"a": 4.075, "b": 4.184, "c": 16.786}, "sites": [["Y", "2a", 0, 0, 0], ["Pd", "2c", 0.5, 0.5, 0], ["Pd", "4j", 0.5, 0, 0.1262], ["Au", "4i", 0, 0, 0.2531], ["Au", "4j", 0.5, 0, 0.3739]]}}, "notes_on_the_results": {"notes": ["The relaxed crystal is itself among the listed phases, one from Alexandria.", "No lower state came from starting with parallel spins."]}, "run_times": {"relaxation_and_ground_state": ["The learned potential PET-MAD, first guess at the structure, which DFT may not use (8 atoms): 11 s on 4 vCPUs (AMD EPYC).", "r²SCAN single point, 5 runs (8 atoms): from 9 s (243 k-points, light settings) to 26 s (675 k-points) on 4 vCPUs (AMD EPYC), summing to 77 s.", "r²SCAN relaxation, 2 runs (8 atoms, 5 steps): 9 s (243 k-points) and 14 s (675 k-points) on 16 vCPUs (AMD EPYC).", "r²SCAN single point with band energies (8 atoms, 320 k-points, bands at 282 k-points): 14 s on 16 vCPUs (AMD EPYC).", "r²SCAN single point with density of states (8 atoms, 147 k-points, 1,176-point k-mesh for the density of states): 22 s on 4 vCPUs (AMD EPYC).", "r²SCAN+SOC single point with density of states (8 atoms, 147 k-points, 1,176-point k-mesh for the density of states): 25 s on 16 vCPUs (AMD EPYC).", "Together these used 24 vCPU-minutes."]}}